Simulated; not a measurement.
{"formula": "Ba2SnTe3", "space_group": "C2/c", "property": "phonon spectrum", "method": {"name": "harmonic phonons by finite displacements in r²SCAN+rVV10", "program": "Our DFT code for the forces and phonopy 4.13 for the interpolation, with our own scripts for the force constants and sums", "known_error": "In our tests of r²SCAN, 11 of 136 crystals with a measured structure had an imaginary mode, and in 7 crystals whose lowest mode was at 20i to 73i cm⁻¹, VASP's lay within 9 cm⁻¹ of it."}, "notes": ["The force constants are from frozen waves at 6 distinct wavevectors, on a superlattice that is at least 13 Å across.", "The LO–TO splitting is from Born charges and ε∞ found by perturbation theory in our DFT code with r²SCAN.", "The optical frequencies at Γ are without the shift of the longitudinal modes.", "The zone's boundary is listed only where a wave doubles the cell.", "The dispersion's lines are in the reciprocal axes of the conventional cell, and run from Γ up to the wave that doubles the primitive cell. A point with * is interpolated, which is least sure for the lowest branches, and can make a real mode imaginary. At ζ = 0 the longitudinal modes have their shift for that direction.", "A negative frequency is an imaginary one.", "Wavevectors q are in the reciprocal axes of the conventional cell.", "The values leave out spin–orbit coupling.", "The remaining notes are on the crystal's structure and ground state.", "The gap in r²SCAN+rVV10 is typically 20 to 30% too narrow, by our tests."], "caution": "Some of these results are doubtful; see the notes after them.", "values": {"has_imaginary_modes": true, "most_imaginary_frequency_cm-1": -11, "most_imaginary_at": "q = (1, 0, 0)", "highest_frequency_cm-1": 146, "optical_frequencies_at_gamma_cm-1": [7, 9, 36, 40, 40, 40, 46, 52, 62, 64, 66, 67, 72, 76, 78, 80, 84, 86, 89, 92, 94, 100, 106, 106, 110, 111, 112, 112, 113, 115, 115, 117, 119], "highest_longitudinal_frequency_at_gamma_cm-1": 146, "frequencies_at_zone_boundary_cm-1": {"q = (1, 0, 0)": [-11, 6, 26, 31, 32, 36, 40, 40, 41, 47, 58, 59, 62, 64, 67, 67, 70, 71, 76, 78, 89, 90, 94, 95, 106, 108, 109, 112, 112, 113, 114, 115, 117, 118, 125, 130], "q = (1/2, 1/2, 0)": [18, 22, 36, 39, 42, 44, 44, 50, 55, 59, 60, 60, 66, 71, 83, 84, 85, 86, 87, 87, 89, 90, 92, 95, 97, 98, 100, 103, 108, 113, 114, 115, 118, 124, 134, 135], "q = (0, 0, 1/2)": [22, 22, 35, 35, 41, 41, 48, 48, 52, 52, 53, 53, 60, 60, 65, 65, 70, 70, 82, 82, 88, 88, 92, 92, 107, 107, 110, 110, 112, 112, 114, 114, 116, 116, 130, 130], "q = (1, 0, 1/2)": [26, 26, 28, 28, 35, 35, 40, 40, 51, 51, 53, 53, 60, 60, 61, 61, 75, 75, 85, 85, 91, 91, 98, 98, 107, 107, 110, 110, 110, 110, 114, 114, 116, 116, 117, 117], "q = (1/2, 1/2, 1/2)": [37, 38, 39, 40, 46, 46, 48, 50, 53, 56, 59, 60, 68, 73, 75, 77, 85, 86, 87, 87, 93, 95, 95, 96, 97, 97, 100, 102, 109, 110, 113, 114, 118, 122, 133, 135]}, "dispersion_cm-1": {"(ζ, 0, 0)": {"ζ = 0": [0, 0, 0, 7, 9, 36, 40, 40, 40, 46, 52, 62, 64, 66, 67, 72, 77, 78, 84, 85, 89, 92, 94, 99, 100, 106, 106, 110, 111, 112, 113, 115, 115, 117, 119, 142], "ζ = 1/2*": [-3, 11, 21, 33, 36, 37, 38, 40, 41, 46, 49, 51, 56, 56, 69, 69, 71, 84, 85, 86, 86, 91, 92, 97, 106, 107, 109, 110, 111, 113, 113, 115, 116, 116, 117, 138], "ζ = 1": [-11, 6, 26, 31, 32, 36, 40, 40, 41, 47, 58, 59, 62, 64, 67, 67, 70, 71, 76, 78, 89, 90, 94, 95, 106, 108, 109, 112, 112, 113, 114, 115, 117, 118, 125, 130]}, "(0, ζ, 0)": {"ζ = 0": [0, 0, 0, 7, 9, 36, 40, 40, 40, 49, 52, 62, 64, 66, 67, 72, 77, 78, 80, 84, 86, 89, 92, 95, 100, 106, 106, 110, 111, 112, 112, 113, 115, 117, 119, 146], "ζ = 1/2*": [16, 19, 26, 31, 38, 43, 51, 53, 61, 62, 66, 66, 70, 73, 77, 78, 78, 81, 85, 88, 91, 93, 95, 96, 99, 100, 103, 104, 106, 109, 114, 115, 118, 126, 133, 135], "ζ = 1": [-11, 6, 26, 31, 32, 36, 40, 40, 41, 47, 58, 59, 62, 64, 67, 67, 70, 71, 76, 78, 89, 90, 94, 95, 106, 108, 109, 112, 112, 113, 114, 115, 117, 118, 125, 130]}, "(0, 0, ζ)": {"ζ = 0": [0, 0, 0, 9, 36, 36, 40, 40, 46, 50, 52, 62, 64, 66, 67, 77, 78, 78, 84, 85, 89, 89, 92, 94, 100, 106, 110, 111, 111, 112, 113, 115, 115, 117, 119, 140], "ζ = 1/4*": [11, 19, 29, 30, 32, 38, 44, 45, 48, 50, 52, 55, 61, 63, 65, 70, 72, 82, 82, 85, 88, 90, 93, 94, 102, 105, 108, 111, 112, 113, 114, 114, 116, 117, 121, 138], "ζ = 1/2": [22, 22, 35, 35, 41, 41, 48, 48, 52, 52, 53, 53, 60, 60, 65, 65, 70, 70, 82, 82, 88, 88, 92, 92, 107, 107, 110, 110, 112, 112, 114, 114, 116, 116, 130, 130]}}, "density_of_states": {"bin_width_cm-1": 10, "percent_of_modes": [0, 2, 4, 9, 8, 10, 8, 8, 10, 10, 11, 14, 4, 3, 0], "percent_imaginary": "<0.1"}, "mean_frequency_cm-1": null, "zero_point_energy_meV_per_atom": null, "vibrational_entropy_J_per_K_mol_atoms": null, "isochoric_heat_capacity_J_per_K_mol_atoms": null}, "structure": {"cell": {"a": 15.257, "b": 6.917, "c": 9.625, "beta": 108.39}, "sites": [["Ba", "8f", 0.1691, 0.0009, 0.0845], ["Sn", "4e", 0, 0.474, 0.25], ["Te", "4e", 0, 0.0443, 0.25], ["Te", "8f", 0.155, 0.4994, 0.5776]], "relaxed_in": "r²SCAN+rVV10", "starting_structure": "a calculated one from the Alexandria database"}, "ground_state": {"method": "r²SCAN+rVV10", "program": "our DFT code", "energy_above_hull_meV_per_atom": 51, "magnetic_order": "none"}, "notes_on_the_results": {"notes": ["There are imaginary modes at 1 of the 6 wavevectors that were calculated. The lowest calculated mode is 11i cm⁻¹ at the zone-boundary point q = (1, 0, 0). It has 87% of its kinetic energy on Sn, and moves the atoms mostly along c. Sn moves furthest. So the crystal would probably distort at 0 K, unless zero-point motion prevents it. Heat can make such a structure stable, which harmonic phonons can't show.", "The sums over the modes don't count as values, since they need every mode to be real. With every imaginary mode taken as a real one of the same size, the sums over the zone give a mean frequency of 79 cm⁻¹, a zero-point energy of 14.7 meV per atom, and at 298 K an entropy of 51.7 and a heat capacity of 24.6 J/(K·mol of atoms)."]}, "run_times": {"this_property": ["Our DFT code, r²SCAN+rVV10 single point, 86 runs: from 11 s (12 atoms, 64 k-points) to 43 s (24 atoms, 32 k-points) on 16 vCPUs, summing to 41 min.", "Our DFT code, r²SCAN DFPT permittivity and Born charges with their ground state (12 atoms, 36 k-points, further k-points of its own for the field's response): 8 s on one H100 GPU.", "phonopy, phonon spectrum and thermal properties from given force constants (12 atoms): 4 s on 4 vCPUs (Intel Xeon).", "phonopy, phonon density of states from given force constants (12 atoms): 2 s on 4 vCPUs (Intel Xeon).", "phonopy, phonon dispersion from given force constants (12 atoms): 1 s on 4 vCPUs (Intel Xeon).", "Together these used 11 vCPU-hours and 8 s of an H100."]}}